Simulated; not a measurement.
{"formula": "Bi3MoO7", "space_group": "C2", "property": "band gap and magnetic moments under pressure", "method": {"name": "r²SCAN+U (U = 2.7 eV on Mo), from cells of slightly less and more volume with the shape and atoms relaxed, at 0 K", "program": "dft", "known_error": "In our tests of r²SCAN on nine mostly stiff crystals without moments, the gap's dE/d ln V was on average 1.0 eV from the measured one and its dE/dP 7 meV per GPa, though a soft crystal's error per GPa can be many times that, and those tests say nothing of a magnet's slopes."}, "notes": ["The slopes leave out spin–orbit coupling, which can change them.", "The remaining notes are on the crystal's structure and ground state.", "The gap in r²SCAN+U may be too narrow, but a U on Mo or W can also open a gap in a crystal that is really a metal.", "r²SCAN+U can choose the wrong magnetic order, or give one to a crystal that really has none.", "A U can give moments to a compound with one d electron that really has none, as it does the metal SrVO₃, and VO₂, whose ions really pair.", "With a U, an order of the d orbitals can distort a crystal far more than it really does."], "caution": "Some of these results are doubtful; see the notes after them.", "values": {"gap_slope_with_pressure_meV_per_GPa": null, "gap_slope_with_log_volume_eV": null, "least_direct_gap_slope_with_log_volume_eV": null, "log_moment_slope_with_log_volume": 0.03, "hydrostatic_bulk_modulus_GPa": 95.8}, "structure": {"cell": {"a": 7.772, "b": 11.032, "c": 7.622, "beta": 90.99}, "sites": [["Bi", "4c", 0.0493, 0, 0.2486], ["Bi", "4c", 0.2315, 0.2634, 0.0232], ["Bi", "4c", 0.2387, 0.7425, 0.4916], ["Mo", "4c", 0.0058, 0.492, 0.2511], ["O", "2a", 0, 0.1528, 0], ["O", "2a", 0, 0.4195, 0], ["O", "2a", 0, 0.8916, 0], ["O", "2b", 0, 0.1604, 0.5], ["O", "2b", 0, 0.5274, 0.5], ["O", "2b", 0, 0.8765, 0.5], ["O", "4c", 0.1532, 0.6078, 0.1944], ["O", "4c", 0.1654, 0.354, 0.2905], ["O", "4c", 0.2035, 0.6088, 0.7796], ["O", "4c", 0.2082, 0.377, 0.7212]], "relaxed_in": "r²SCAN+U (U = 2.7 eV on Mo)", "starting_structure": "a calculated one from the Alexandria database"}, "ground_state": {"method": "r²SCAN+U", "program": "dft", "energy_above_hull_meV_per_atom": 31, "band_gap_eV": 1.58, "band_gap_with_spin_orbit_eV": 1.51, "magnetic_order": "antiferromagnetic"}, "notes_on_the_results": {"notes": ["With 2% less and more volume (steps of 0.02 in ln V), and the shape and atoms relaxed, in the same magnetic order, the pressure changes by +2.07 and −1.76 GPa, which is a bulk modulus of 95.8 GPa. Each 1% of volume changes a by 0.42%, b by 0.38% and c by 0.20%, and the angles too.", "The r²SCAN+U gap changes by −62 meV when squeezed and by +53 meV when stretched. Those make no single slope. The squeezed side alone gives a dE/d ln V of 3.11 eV and the stretched side 2.67, and neither counts as a result.", "The least direct gap changes by −80 meV when squeezed and by +62 meV when stretched. Those make no single slope. The squeezed side alone gives a dE/d ln V of 3.98 eV and the stretched side 3.09, and neither counts as a result.", "The integral of the spin density's size, which is 0.11 μB per atom, changes by −0.05% when squeezed and by +0.06% when stretched, so d ln m/d ln V is 0.03.", "Its elastic constants didn't settle whether the structure is mechanically stable, and these results are for it with its symmetry kept.", "The remaining notes are on the crystal's structure and ground state.", "The crystal's relaxation began in space group C222_1 with 22 atoms in the primitive cell, and didn't keep that symmetry.", "Started from a learned potential's guess instead, DFT relaxes the crystal into another form, with space group P1 and 14.87 Å³ per atom, which is 3 meV per atom lower."]}, "run_times": {"this_property": ["r²SCAN+U relaxation in a fixed cell, 9 runs (44 atoms, 75 k-points, spin-polarised): from 4.2 min (5 steps) to 7.2 min (7 steps) on 16 vCPUs (AMD EPYC), summing to 51 min.", "r²SCAN+U single point with band energies, 3 runs (44 atoms, 75 k-points, spin-polarised): from 71 s (bands at 25 k-points) to 1.8 min (bands at 34 k-points) on 16 vCPUs (AMD EPYC), summing to 4.7 min.", "Together these used 15 vCPU-hours."]}}